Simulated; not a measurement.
{"formula": "NbBi2", "space_group": "C2/m", "property": "Bader charges", "method": {"name": "r²SCAN+rVV10, with Bader's analysis of the density", "program": "our DFT code", "known_error": "In our tests on over 100 crystals, our DFT code's and VASP's mean charges of an element differed by 0.01 e in the median, and by about 0.3 e at most, in perchlorates, where our DFT code's match a calculation with all the electrons."}, "notes": ["Sites are numbered by element in the order of the structure's list, and are given only where an element's atoms differ by 0.05 e or more.", "A Bader charge is not an oxidation state: in a salt it's usually smaller, and in an alloy it also counts how the atoms share the space.", "Our own script averages the atoms' charges, and gives any maximum of the density on a bond between two like atoms of a non-metal or metalloid to those atoms.", "Electrons between the atoms, as in an electride, count as an atom's unless the density has a maximum there.", "The values leave out spin–orbit coupling."], "structure": {"cell": {"a": 10.74, "b": 3.776, "c": 8.61, "beta": 120.58}, "sites": [["Nb", "4i", 0.148, 0, 0.1858], ["Bi", "4i", 0.1519, 0, 0.5393], ["Bi", "4i", 0.4064, 0, 0.1145]], "relaxed_in": "r²SCAN+rVV10", "starting_structure": "a calculated one from the Alexandria database"}, "values": {"mean_charges_e": {"Nb": 0.83, "Bi": -0.41}, "charges_of_unlike_sites_e": {"Bi1": -0.29, "Bi2": -0.53}, "mean_basin_volumes_Å3": {"Nb": 17.4, "Bi": 28.9}}, "ground_state": {"method": "r²SCAN+rVV10", "program": "our DFT code", "energy_above_hull_meV_per_atom": 44, "magnetic_order": "none"}, "run_times": {"this_property": ["Our DFT code, r²SCAN+rVV10 single point with Bader charges (6 atoms, 640 k-points): 11 s on 16 vCPUs (AMD EPYC)."]}}